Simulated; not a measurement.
{"formula": "CdMoTeO6", "space_group": "P-42_1m", "property": "electric field gradients and quadrupole couplings", "method": {"name": "r²SCAN+rVV10", "program": "dft", "known_error": "In our tests on 74 crystals, 83 quadrupole couplings of various elements lay typically 10% from the measured ones, and within 25% four times in five, though small ones can be far off."}, "notes": ["The gradients are for atoms at rest. Vzz is the tensor's principal value of largest size. A coupling is the size of eQVzz/h, for the isotope's tabulated quadrupole moment Q (Stone, IAEA, INDC(NDS)-0833, 2021). A site's number counts its element's sites in the structure's order.", "Spin–orbit coupling is left out, which can move the gradients at and beside Te. In our tests it moved some heavy elements' by next to nothing, and Bi's in Bi₂Se₃ by over half.", "The remaining notes are on the crystal's structure and ground state.", "In a wide-gap oxide of Ti, V, Nb, Ta, Mo or W, the gap in r²SCAN+rVV10 is typically 0 to 15% below the measured edge of absorption, by our tests."], "values": {"sites": {"Cd": {"Vzz_1e21_V_per_m2": 2.07, "asymmetry": 0.0}, "Mo": {"Vzz_1e21_V_per_m2": -9.79, "asymmetry": 0.61, "isotope": "95Mo", "quadrupole_coupling_size_MHz": 5.21, "highest_NQR_line_MHz": 1.47}, "Te": {"Vzz_1e21_V_per_m2": -50.7, "asymmetry": 0.67}, "O1": {"Vzz_1e21_V_per_m2": -1.12, "asymmetry": 0.27, "Vzz_axis": "at 56° to its shortest bond (to Mo)", "isotope": "17O", "quadrupole_coupling_size_MHz": 0.691, "highest_NQR_line_MHz": 0.204}, "O2": {"Vzz_1e21_V_per_m2": 6.63, "asymmetry": 0.64, "Vzz_axis": "at right angles to c", "isotope": "17O", "quadrupole_coupling_size_MHz": 4.11, "highest_NQR_line_MHz": 1.15}, "O3": {"Vzz_1e21_V_per_m2": 10.3, "asymmetry": 0.32, "Vzz_axis": "towards a neighbouring Te", "isotope": "17O", "quadrupole_coupling_size_MHz": 6.36, "highest_NQR_line_MHz": 1.87}}}, "structure": {"cell": {"a": 5.261, "c": 8.991}, "sites": [["Cd", "2a", 0, 0, 0], ["Mo", "2c", 0, 0.5, 0.3155], ["Te", "2c", 0, 0.5, 0.7383], ["O", "4e", 0.1821, 0.6821, 0.4321], ["O", "4e", 0.2823, 0.7823, 0.7869], ["O", "4e", 0.306, 0.806, 0.1258]], "relaxed_in": "r²SCAN+rVV10", "starting_structure": "a measured one from the Crystallography Open Database"}, "ground_state": {"method": "r²SCAN+rVV10", "program": "dft", "energy_above_hull_meV_per_atom": 9, "magnetic_order": "none"}, "notes_on_the_results": {"notes": ["By Löwdin's projections, O1's p orbital along the axis of Vzz holds 1.59 electrons, and the two across it 1.55 each on average; O2's p orbital along the axis of Vzz holds 1.52 electrons, and the two across it 1.73 each on average; O3's p orbital along the axis of Vzz holds 1.52 electrons, and the two across it 1.82 each on average. These counts move charge from anions to cations, so they compare only between sites with like neighbours, and to about 0.03 electron. In our tests such counts followed large changes of a gradient, but not always those of about 10%."]}, "run_times": {"this_property": ["r²SCAN+rVV10 single point with electric field gradients (18 atoms, 150 k-points): 18 s on 4 vCPUs (AMD EPYC).", "r²SCAN+rVV10 single point (18 atoms, 150 k-points): 26 s on 4 vCPUs (AMD EPYC).", "Together these used 2.9 vCPU-minutes."]}}